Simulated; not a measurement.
{"fragment": "CCCCC", "formula": "C5", "face": "NiAl(110)", "about": "Part of a survey of atoms and small clusters of C, B, Si and P, some with N or O, which a precursor or co-reactant might leave in the thermal atomic layer deposition of NiAl on itself. The slab was cut from the crystal at rev-vdW-DF2's lattice (a = 2.881 Å), and is 6.2 Å thick, with its lowest 50% of atoms held and Al and Ni outermost. In rev-vdW-DF2 it had the lowest surface energy of 8 endings of 5 low-index faces that aren't polar, each in its smallest cell, at chemical potentials midway between those of the film's equilibria with its two neighbouring solids. In rev-vdW-DF2's tests of this slab with Cl, CO and an adatom, a finer k-mesh than the energies' moved an energy of adsorption by up to 0.02 eV (1.2%), a wider cell (where the site was the same) by 0.01 eV (1.1%), and more held layers by 0.04 eV (2.9%), where the percentages are of those energies' mean size.", "method": "Plane-wave PAW DFT. rev-vdW-DF2 made the structures and vibrations, from starts that learned potentials proposed, and r²SCAN+rVV10, optB88-vdW and RPBE are single points on those structures. optB88-vdW is close kin to rev-vdW-DF2, so their agreement shows little, and RPBE has no dispersion, so it binds large fragments too weakly. A star marks what is adsorbed. Each fragment is alone in its cell on a clean face, where a film that grows is crowded and rough. Energies are electronic, with no zero-point energy unless they say so. The slab is Al32Ni32, with its lowest 32 atoms held, in a cell of 0.94 nm² by 22.5 Å, with a dipole correction. Its k-mesh is 2×2 shifted for structures and 3×3 for energies, which are extrapolated from a Gaussian smearing of 0.2 eV. Each energy had a search for lower electronic states. rev-vdW-DF2's also tested for a magnet, and the other methods have spin only where it found one. Free molecules and solids were relaxed in rev-vdW-DF2 too, in cells and meshes of their own, and each method has one cutoff for them and the slab. Atoms count as bonded within 1.22 times the sum of their covalent radii plus 0.1 Å, and hollows of different stacking aren't told apart. Wavenumbers are with the slab held still, so by the reduced mass the stretch of a bond to one of its atoms is too low, by up to about half where that atom is much the lighter.", "search": "The learned potential PET-MAD relaxed 112 starts, which were made by docking it at random sites. It then tried 96 changes to the lowest. Another learned potential relaxed 144 more starts. DFT relaxed 5 of the proposed structures.", "known_errors": ["Against 9 binding energies of H, O and small molecules on Ru, Rh and Ir, derived from measurements, the mean absolute error was 0.33 eV (29% of the mean size) in rev-vdW-DF2, 0.49 (43%) in r²SCAN+rVV10, 0.33 (29%) in optB88-vdW and 0.29 (25%) in RPBE. In rev-vdW-DF2, all of them were too strong. RPBE's error is mostly that of NH₃ and two alkanes, which it binds too weakly or not at all. In rev-vdW-DF2, 7 differences between them of over 0.2 eV (0.61 on average) were 25% off, and 100% had the right sign. So rev-vdW-DF2 missed our pass mark (0.2 eV and 25%, with differences under 50% off and 85% right in sign). Trends between faces are barely tested. No measured case had a halogen, a precursor or a large ligand, or was on Mo or a compound.", "No measured case had B, Si, P, a bare cluster or a C–C scission, and the error in an energy of formation grows with each atom.", "A random 75 early fragments were searched again, about three times as hard and from another seed. In rev-vdW-DF2 that found a state over 0.1 eV lower (3% of a mean formation energy) in 6 of them, by at most 0.8 eV. The larger ones among them had had about 50 to 65 starts on PET-MAD, where later ones have 112."], "formation_energy_eV": {"reaction": "5 CH4(g) → CCCCC* + 10 H2(g)", "rev-vdW-DF2": 9.68, "r²SCAN+rVV10": 10.42, "optB88-vdW": 9.7, "RPBE": 11.15, "range": "1.47 eV, 14% of their mean size (0.74 eV without RPBE)", "signs": "agree"}, "formation_energy_per_atom_eV": {"rev-vdW-DF2": 1.94, "r²SCAN+rVV10": 2.08, "optB88-vdW": 1.94, "RPBE": 2.23}, "in_rev-vdW-DF2": {"bonded": "C to 2 Al and 2 Ni (×2); C to 1 Al and 1 Ni (×2)", "bonds_to_the_slab_Å": {"C1–Ni(s)": [1.95, 2.04], "C1–Al(s)": [2.15, 2.31], "C2–Ni(s)": [2.09], "C2–Al(s)": [2.21], "C4–Ni(s)": [2.09], "C4–Al(s)": [2.2], "C5–Ni(s)": [1.96, 2.04], "C5–Al(s)": [2.13, 2.32]}, "own_bonds_Å": {"C1–C2": 1.35, "C2–C3": 1.33, "C3–C4": 1.33, "C4–C5": 1.35}, "bader_charge_e": -2.67, "bader_charges_e": {"C1": -0.8, "C2": -0.49, "C3": -0.08, "C4": -0.49, "C5": -0.81}, "work_function_eV": {"clean": 4.89, "with_it": 4.93}, "d_band_centre_of_the_bonded_atoms_when_clean_eV": -1.53, "largest_move_of_a_slab_atom_Å": 0.29, "wavenumbers_cm-1": "109 199 214 279 315 339 353 388 397 417 435 829 1215 1599 1687", "poses_and_their_eV_above_it_on_the_structures_mesh": [["C to 2 Al and 2 Ni (×2); C to 1 Al and 1 Ni (×2)", 0.0], ["C to 1 Al and 2 Ni; C to 1 Al (×3); C to 2 Al and 2 Ni", 0.12], ["C to 2 Al and 2 Ni; C to 1 Al (×3); C to 1 Al and 2 Ni", 0.12], ["C to 1 Al and 2 Ni (×3); C to 1 Ni (×2)", 0.19]], "structure_Å": "C1 0.00 0.00 1.00; C2 -0.27 1.22 1.52; C3 -0.81 2.36 1.95; C4 -1.37 3.49 1.52; C5 -1.66 4.70 1.00; Al(s) -1.74 1.03 -0.12; Al(s) 1.62 -1.07 0.10; Ni(s) 0.99 1.37 -0.14; Ni(s) -0.92 -1.39 -0.01; Al(s) 0.09 3.66 -0.11; Ni(s) -2.64 3.32 -0.14; Al(s) -3.28 5.76 0.10; Ni(s) -0.73 6.08 -0.01"}, "run_times": ["a search for a fragment's poses with the learned potential PET-MAD (69 atoms): 285 s on 16 vCPUs (AMD EPYC).", "relaxations with a learned potential, and not DFT (69 atoms): 16 s on one shared H100.", "rev-vdW-DF2 relaxation of a slab, 6 runs (64 to 69 atoms): 23 to 114 s each on 16 vCPUs (AMD EPYC, Intel Xeon).", "rev-vdW-DF2 single point on a slab, with a search for lower electronic states, 3 runs (64 to 69 atoms): 11 to 148 s each on 16 vCPUs (AMD EPYC).", "r²SCAN+rVV10 single point on a slab, with a search for lower electronic states, 2 runs (64 to 69 atoms): 71 to 119 s each on 16 vCPUs (AMD EPYC, Intel Xeon).", "optB88-vdW single point on a slab, with a search for lower electronic states, 2 runs (64 to 69 atoms): 18 to 27 s each on 16 vCPUs (AMD EPYC).", "RPBE single point on a slab, with a search for lower electronic states, 2 runs (64 to 69 atoms): 17 to 29 s each on 16 vCPUs (AMD EPYC).", "rev-vdW-DF2 force constants of an adsorbate by finite differences in the DFT code (69 atoms): 236 s on 16 vCPUs (AMD EPYC)."]}